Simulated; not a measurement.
{"formula": "Rb2UTaS6", "space_group": "R-3m", "property": "Bader charges", "method": {"name": "r²SCAN+rVV10, with Bader's analysis of the density", "program": "our DFT code", "known_error": "In our tests on over 100 crystals, our DFT code's and VASP's mean charges of an element differed by 0.01 e in the median, and by about 0.3 e at most, in perchlorates, where our DFT code's match a calculation with all the electrons."}, "notes": ["Sites are numbered by element in the order of the structure's list, and are given only where an element's atoms differ by 0.05 e or more.", "A Bader charge is not an oxidation state: in a salt it's usually smaller, and in an alloy it also counts how the atoms share the space.", "Our own script averages the atoms' charges, and gives any maximum of the density on a bond between two like atoms of a non-metal or metalloid to those atoms.", "The values leave out spin–orbit coupling.", "The remaining notes are on the crystal's structure and ground state.", "A partly filled 5f shell has several states in r²SCAN, and a calculation can end in one that is up to 0.1 eV per atom above the lowest, with another gap and another ranking of the magnetic orders.", "The ground state's moments on uranium are the spins alone, without the orbital moments that spin–orbit coupling brings. The real moments on uranium, and their order, may be quite different, or they may vanish.", "r²SCAN puts the filled 5f levels of uranium too high and the empty ones too low, so the real gap may be much wider than r²SCAN's.", "r²SCAN+rVV10 can choose the wrong magnetic order, or give one to a crystal that really has none."], "caution": "The crystal's structure or ground state is in some doubt; see the notes after the results.", "values": {"mean_charges_e": {"Rb": 0.85, "U": 2.12, "Ta": 2.23, "S": -1.01}, "charges_of_unlike_sites_e": {"Ta1": 2.27, "Ta2": 2.19}, "mean_basin_volumes_Å3": {"Rb": 27.6, "U": 18.1, "Ta": 11.8, "S": 30.4}}, "structure": {"cell": {"a": 7.161, "c": 36.138}, "sites": [["Rb", "6c", 0, 0, 0.1272], ["Rb", "6c", 0, 0, 0.2899], ["U", "6c", 0, 0, 0.4111], ["Ta", "3a", 0, 0, 0], ["Ta", "3b", 0, 0, 0.5], ["S", "18h", 0.1577, 0.8423, 0.459], ["S", "18h", 0.1589, 0.8411, 0.0391]], "relaxed_in": "r²SCAN+rVV10", "starting_structure": "a calculated one from the Alexandria database"}, "ground_state": {"method": "r²SCAN+rVV10", "program": "our DFT code", "energy_above_hull_meV_per_atom": 44, "magnetic_order": "antiferromagnetic"}, "notes_on_the_results": {"notes": ["The remaining notes are on the crystal's structure and ground state.", "The ground state's band edges weren't searched for again with spin–orbit coupling, so its gap with that may be too wide."]}, "run_times": {"this_property": ["Our DFT code, r²SCAN+rVV10 single point with Bader charges (40 atoms, 64 k-points, spin-polarised): 4.8 min on 16 vCPUs (Intel Xeon)."]}}